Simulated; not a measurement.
{"property": "XPS core-level shifts at a defect", "host": "zinc-blende AlAs", "formula": "AlAs", "space_group": "F-43m", "defect": "a vacancy of As next to an interstitial H", "symbol": "v_As–H_i(0)", "charge": 0, "series": ["Core-level shifts of the host's atoms around an interstitial guest next to a vacancy of As in zinc-blende AlAs"], "method": "Every value is calculated by DFT, and not measured, in the plane-wave PAW program VASP 6.6.1. The cell has 216 sites, on a lattice from r²SCAN in our DFT code, with one mean-value k-point, a cutoff of 320 eV and the PAW files Al_GW, As_GW and H. The start is the lowest state of this charge in an earlier search of many sites, shapes and spins, in r²SCAN and HSE06. Its relaxation is in the meta-GGA r²SCAN, as a closed shell. That state's bonds, charges and core levels are used to choose at most three atoms, within 5.5 Å of the defect. On that structure, r²SCAN, the screened hybrid HSE06 and the GGA PBEsol give each one's binding energy as the difference of two total energies (ΔSCF), without and with a whole core hole. Its electron leaves the cell, the valence electrons relax, and the atoms and the other core electrons are held. The hole has no spin, and there is no spin–orbit coupling. Such an energy holds a constant of the PAW file, so only its shift is given, from a reference in the same supercell. Our own code aligns each cell with the perfect one by its far atoms' core levels, and takes out the potential of a charged defect's images, as Kumagai and Oba's point charges (Phys. Rev. B 89, 195205) in the crystal's calculated static permittivity. Bader charges are from critic2, with the smooth valence density summed in the whole density's basins, so they can differ from all-electron ones. The warm-ups start from neutral atoms' density, which in a charged cell draws a harmless warning from VASP's mixer (BRMIX).", "definitions": "A positive shift is to a higher binding energy. It's that between two peaks of one sample, with one Fermi level, in the limit of few defects. A defect that moves the Fermi level also moves all the peaks together, which isn't counted. A charged defect's own potential is counted, with no screening by free carriers or by a nearby defect of the other sign. The initial-state part is from the Kohn–Sham core level in the ground state, and the screening part is the rest, which is negative where the electrons screen the hole better than at the reference. The final state is the one that an SCF with a closed shell reached, and there are no satellites, widths or intensities. Few atoms lie beside a dilute defect, so a shift doesn't show that its peak could be seen. A small v is a vacancy.", "lab_check": "This method missed its lab check, whose mark was a mean miss of 25%. On 36 shifts of a host's atom with one or two known bonds changed, r²SCAN's mean miss was 0.63 eV, or 56% of the measured shifts' mean size (59% in HSE06 and 52% in PBEsol). Of the 34 that were measured at 0.3 eV or more, it gave 33 the right sign and 1 almost no shift, but it gave the smaller shift of Si–H in silicon the wrong sign. All are lines of O, C, Si, Ge or As, so no metal's line was checked, and none was measured at a lone defect in a bulk crystal. They are of the same bond at a surface, at an interface or in a film, where its strain, screening and charge differ. Our shift was too large in 13 of the 14 where our defect was charged (mostly O–H), and too small in 15 of the 22 where it was neutral. On 6 shifts between two forms of a guest, mostly in heavily doped or implanted samples, r²SCAN's mean miss was 2.55 eV (89%), with every sign right. Most of that miss is from two shifts in SiO₂ between forms of opposite charge, which it made about 2.5 times too large.", "known_error": "In our tests in r²SCAN, a cell about twice as large moved 35 shifts at 16 charged defects by a mean 0.02 eV (1.5% of their mean size) and at most 0.08, and 12 shifts at 6 neutral ones by a mean 0.04 eV (6%) and at most 0.15, at a deep defect in silicon. A cutoff of 600 eV with harder PAW files for the light elements moved 20 shifts by a mean 0.01 eV (0.7%). Like atoms' core levels in the perfect cells differ by up to 0.04 eV, and mostly by under 0.01, so a shift of under 0.1 eV means little. Searching 61 defects again, with three times the random moves, found a lower state at 7 of their 183 stable charges (4%).", "notes": ["Any electrons in the empty site are counted in its neighbours' Bader charges, and can be shared out unevenly among like atoms, so only their sum is reliable.", "H has no core level.", "With one k-point, atoms that should be alike beside a deep defect in silicon can differ in their places and shifts, and the most shifted of them is the one given. This host has shown the same error.", "In our tests on a few gas molecules, the frozen core of this PAW file for Al put two Al 2p shifts a mean 0.15 eV (12%) off all-electron ΔSCF's in PySCF.", "This PAW file for As freezes the shallow 3d shell that holds the hole, which can put its shifts off, above all beside O or F. "], "lines": [{"line": "Al 2p", "atom": "Al4", "which": "the Al whose bonds the defect changes most, or one of several such, which is on or near a site of its own, 2.1 Å from the nearest part of the defect", "neighbours_in_r²SCAN": "3 As at 2.47 to 2.65 Å and 1 Al at 2.95 Å", "Bader_charge_in_r²SCAN_e": 1.32, "against": "the line of Al in the perfect crystal", "shift_eV": {"r²SCAN": -0.2, "HSE06": -0.13, "PBEsol": -0.12}, "agreement_between_methods": "The three methods agree on the sign. They span 0.08 eV, or 53% of their mean size.", "parts_in_r²SCAN_eV": {"initial_state": 0.03, "screening": -0.23}, "alignment_and_images_included_in_r²SCAN_eV": -0.04, "reference_sites_in_r²SCAN": [{"neighbours": "4 As at 2.46 Å", "Bader_charge_e": 1.99}]}, {"line": "As 3d", "atom": "As14", "which": "of the As at and around the defect, the one with the largest initial-state shift, which is on or near a site of its own, 3.8 Å from the nearest part of the defect", "neighbours_in_r²SCAN": "4 Al at 2.47 to 2.53 Å", "Bader_charge_in_r²SCAN_e": -1.95, "against": "the line of As in the perfect crystal", "shift_eV": {"r²SCAN": 0.12, "HSE06": 0.13, "PBEsol": 0.11}, "agreement_between_methods": "The three methods agree on the sign. They span 0.02 eV, or 17% of their mean size.", "parts_in_r²SCAN_eV": {"initial_state": 0.19, "screening": -0.07}, "alignment_and_images_included_in_r²SCAN_eV": -0.04, "reference_sites_in_r²SCAN": [{"neighbours": "4 Al at 2.46 Å", "Bader_charge_e": -1.99}]}, {"line": "Al 2p", "atom": "Al3", "which": "of the Al at and around the defect, the one with the largest initial-state shift, which is on or near a site of its own, 1.8 Å from the nearest part of the defect", "neighbours_in_r²SCAN": "1 H at 1.84 Å and 3 As at 2.43 to 2.53 Å", "Bader_charge_in_r²SCAN_e": 1.97, "against": "the line of Al in the perfect crystal", "shift_eV": {"r²SCAN": 0.53, "HSE06": 0.59, "PBEsol": 0.45}, "agreement_between_methods": "The three methods agree on the sign. They span 0.14 eV, or 27% of their mean size.", "parts_in_r²SCAN_eV": {"initial_state": 0.57, "screening": -0.04}, "alignment_and_images_included_in_r²SCAN_eV": -0.04, "reference_sites_in_r²SCAN": [{"neighbours": "4 As at 2.46 Å", "Bader_charge_e": 1.99}]}], "structure_in_r²SCAN": {"shape": "One H lies between the sites, with 2 Al at 1.81 to 1.84 Å. A 4-fold site of As is empty, 1.35 Å from the H.", "largest_force_eV_per_Å": 0.03, "triplet_above_the_closed_shell_at_this_structure_and_k_point_eV": 1.57, "nearest_and_most_shifted_atoms": {"columns": "atom, x, y and z (Å from the defect's middle), Bader charge (e), and initial-state shift (eV; Al 2p and As 3d) from its own site in the perfect crystal, or for one of the defect's own atoms from its reference", "rows": ["H1 0.676 -0.008 0.008 -0.81 –", "Al2 0.951 -1.277 1.277 +1.98 +0.50", "Al3 0.926 1.283 -1.282 +1.97 +0.57", "Al4 -2.181 1.057 1.025 +1.32 +0.03", "Al5 -2.182 -1.026 -1.057 +1.32 +0.03", "As6 2.232 0.047 2.851 -1.99 +0.04", "As7 2.231 -2.852 -0.047 -1.99 +0.04", "As8 2.219 -0.035 -2.856 -1.98 +0.06", "As9 2.222 2.855 0.036 -1.98 +0.06", "Al10 3.659 1.450 1.438 +2.00 -0.03", "Al11 3.659 -1.438 -1.450 +2.00 -0.02", "As12 -0.759 2.634 2.617 -1.92 +0.08", "As13 -0.762 -2.617 -2.635 -1.92 +0.08", "As14 -0.625 -2.674 2.675 -1.95 +0.19", "As15 -0.629 2.693 -2.693 -1.95 +0.19", "As16 -3.553 -2.795 0.006 -1.99 -0.10", "As17 -3.560 0.026 -2.821 -1.99 -0.12", "As18 -3.560 2.822 -0.025 -1.99 -0.12", "Al19 -4.998 -1.444 1.444 +1.99 -0.16", "Al20 -5.000 1.462 -1.463 +1.99 -0.16"]}, "primitive_cell_Å": ["2.8394 -2.8394 0.0000", "-2.8394 0.0000 -2.8393", "2.8394 2.8394 0.0000"], "supercell_matrix": [[-3, -6, -3], [-3, 0, 3], [-3, 0, -3]], "nearest_image_Å": 17}, "run_times": ["r²SCAN relaxation in VASP, with core levels and a triplet's single point (216 atoms): 1,399 s on 16 vCPUs (AMD EPYC).", "r²SCAN relaxation of the perfect cell in VASP, with core levels (216 atoms): 472 s on 16 vCPUs (AMD EPYC).", "r²SCAN single point in VASP, and its Bader charges in critic2, 2 runs (216 atoms): 317 to 423 s each on 16 vCPUs (AMD EPYC).", "r²SCAN single points without a core hole and with each, in VASP, from a semilocal warm-up, 3 runs (216 atoms): 641 to 1,157 s each on 16 vCPUs (AMD EPYC, Intel Xeon).", "HSE06 single point without a core hole, in VASP, from a semilocal warm-up, 2 runs (216 atoms): 947 to 1,955 s each on 16 vCPUs (AMD EPYC, Intel Xeon).", "HSE06 single point with a core hole, in VASP, from a semilocal warm-up, 5 runs (216 atoms): 1,255 to 1,848 s each on 16 vCPUs (AMD EPYC, Intel Xeon).", "PBEsol single points without a core hole and with each, in VASP, from a semilocal warm-up, 3 runs (216 atoms): 235 to 499 s each on 16 vCPUs (AMD EPYC).", "PBEsol single point without a core hole, in VASP, from a semilocal warm-up (216 atoms): 310 s on 16 vCPUs (AMD EPYC)."]}